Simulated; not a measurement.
{"formula": "TlBSe3", "space_group": "Cc", "property": "spin–orbit splittings at the band edges", "method": {"name": "r²SCAN with spin–orbit coupling", "program": "dft", "known_error": "In our tests on 11 semiconductors with no atom heavier than tellurium, r²SCAN's split-off energies were typically 5% under the measured ones (in Carrier and Wei, arXiv:cond-mat/0403409), while its gaps are usually too narrow, and its spin splittings have had only one test against measurement (Sakano et al., arXiv:1205.3005)."}, "notes": ["The bands, and so the gap, were made self-consistent with spin–orbit coupling, with no atom moved.", "Coordinates of k are in the reciprocal axes of the conventional cell."], "caution": "The crystal's structure or ground state is in some doubt; see the notes after the results.", "values": {"r²SCAN_gap_without_the_coupling_eV": 1.15, "r²SCAN_gap_with_the_coupling_eV": 1.07, "valence_top_at": "Γ", "conduction_bottom_at": "near k = (0.06, 0.99, 0.28)", "valence_spin_splitting_meV": 0, "valence_spin_splitting_coefficient_α_eV_Å": "under 0.05", "conduction_spin_splitting_meV": 33}, "structure": {"cell": {"a": 7.366, "b": 12.324, "c": 6.207, "beta": 116.77}, "sites": [["Tl", "4a", 0, 0.169, 0], ["B", "4a", 0.0341, 0.4774, 0.5981], ["Se", "4a", 0.208, 0.4481, 0.9583], ["Se", "4a", 0.2748, 0.066, 0.5415], ["Se", "4a", 0.4214, 0.1643, 0.9096]], "relaxed_in": "r²SCAN", "starting_structure": "a measured one from the Crystallography Open Database"}, "ground_state": {"method": "r²SCAN", "program": "dft", "energy_above_hull_meV_per_atom": 5, "magnetic_order": "none"}, "notes_on_the_results": {"notes": ["Without the coupling, neither edge is a threefold level that lies clear of the other bands, so no split-off energy is given.", "Spins at the valence edge: the band's two branches lie within 1 meV of each other. Near Γ they have no splitting that is linear in k, or one with a coefficient under 0.05 eV Å. The fit gives about 0.042, which is too small to be resolved here.", "Spins at the conduction edge: the band's two branches lie 33 meV apart, with their spins along [0 1 0]. The edge is a valley away from the k-points at which time reversal makes them meet, so it has no linear coefficient. Of such points the band comes nearest to the edge at the zone-boundary point k = (0.5, 0.5, −0.5), 270 meV higher, near which its branches part by 2αk, with α of 0.42 eV Å roughly along [0 0 1], 0.19 roughly along [3 1 1], and next to nothing at right angles to both.", "The remaining notes are on the crystal's structure and ground state.", "An estimate puts this formula's other structure higher. It rests on a stored DFT result in the DFT code's r²SCAN+rVV10, shifted by a fit to the scale of the DFT code's r²SCAN. Only the shift depends on a structure that a learned potential relaxed.", "Without spin–orbit coupling, a narrow gap in r²SCAN of a compound of Sb, Te, Hg or Tl can be too wide as well as too narrow."]}, "run_times": {"this_property": ["r²SCAN+SOC single point with band energies (10 atoms, 36 k-points, with a search for the band edges over many further k-points): 47 s on 16 vCPUs (AMD EPYC)."]}}